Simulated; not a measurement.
{"formula": "Sr2YSbO6", "space_group": "Fm-3m", "property": "large polarons", "method": {"name": "r²SCAN, by Fröhlich's model and Feynman's solution of it, from the band masses, the Born charges and the vibrations at Γ", "program": "dft", "known_error": "In our tests on six simple semiconductors and halides, the electrons' coupling lay within 20% of the value that follows from measurements in five (listed by Devreese, arXiv:cond-mat/0004497) and was half of it in CuCl (whose measured phonon we took from memory), and holes, edges of d or f bands and compounds of Pb, Bi or Po weren't tested."}, "notes": ["Spin–orbit coupling is left out. Where an edge is made of the levels of Sb, other than s levels, it can change that carrier's mass severalfold, and the other values change with the mass.", "Masses are in electron masses, at the polar phonons' energy from each band edge, and α is the Fröhlich coupling. The model leaves out short-range forces, which can trap a carrier whatever its α.", "The remaining notes are on the crystal's structure and ground state.", "A real form can lie above another if it is made at high pressure or temperature. DFT can also misrank two forms, as r²SCAN puts rutile above anatase, and hcp Co above bcc.", "The gap in r²SCAN is typically 20 to 30% too narrow, by our tests."], "caution": "Some of these results are doubtful; see the notes after them.", "structure": {"cell": {"a": 8.308}, "sites": [["Sr", "8c", 0.25, 0.25, 0.25], ["Y", "4a", 0, 0, 0], ["Sb", "4b", 0.5, 0.5, 0.5], ["O", "24e", 0.2632, 0, 0]], "relaxed_in": "r²SCAN", "starting_structure": "a calculated one from the Materials Project"}, "values": {"electron_frohlich_coupling": null, "electron_polaron_binding_meV": null, "electron_polaron_mass_m_e": null, "hole_frohlich_coupling": null, "hole_polaron_binding_meV": null, "hole_polaron_mass_m_e": null, "mean_longitudinal_polar_phonon_meV": null}, "ground_state": {"method": "r²SCAN", "program": "dft", "energy_above_hull_meV_per_atom": 48, "magnetic_order": "none"}, "notes_on_the_results": {"notes": ["A vibration at Γ is imaginary, at 170i cm⁻¹, so the crystal would distort. That vibration's kinetic energy is 100% O.", "ε∞ is 3.67. What follows is for the undistorted crystal, and leaves out any vibration that stays imaginary with the long wave's own field. By the others, 1/ε∞ − 1/ε₀, as a mean over directions, is 0.264. The longitudinal polar modes that screen most lie between 17 and 97 meV. One mean stands for them only roughly. Of all this, only ε∞ counts as a value.", "Electrons, at Γ: the conductivity mass is 0.38, and α uses ⟨√m⟩² = 0.38. Summed over the polar modes, α is 2.92, and with a mean phonon of 47 meV the length √(ħ/2mω) is 14.7 Å. The polaron is bound by 142 meV, and its mass is 0.69. None of these numbers for the electrons counts as a value, since the crystal would distort.", "Holes, at Γ: the conductivity mass is 2.0, and α uses ⟨√m⟩² = 1.9, over 3 bands. Summed over the polar modes, α is 6.55, and with a mean phonon of 47 meV the length √(ħ/2mω) is 6.6 Å. The polaron is bound by 348 meV, and its mass is 25. The bands' mixing, which is left out, would make the polaron heavier. By direction and band, the masses run from about 0.94 to 13 or more, so one mass stands for them only roughly. The polaron's binding and mass are unsure, since so strongly coupled a carrier may well trap itself and hop, which a large polaron's model doesn't describe. None of these numbers for the holes counts as a value, since the crystal would distort.", "The remaining notes are on the crystal's structure and ground state.", "The crystal lies 48 meV per atom above another structure of this formula, one from the Materials Project in space group P2_1/c."]}, "run_times": {"this_property": ["r²SCAN DFPT Γ-point phonons, permittivity and Born charges with their ground state (10 atoms, 4×4×4 k-mesh, further k-points of its own for the field's response): 36 s on 4 vCPUs (AMD EPYC).", "r²SCAN single point with band energies (10 atoms, 4×4×4 k-mesh, bands at 49 k-points): 10 s on 4 vCPUs (AMD EPYC).", "Together these used 3.1 vCPU-minutes."]}}